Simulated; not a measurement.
{"title": "A matched pair for the selective deposition of Ru: RuO₄, with iPrOH as the inhibitor, on Cu(111) and on SiOCH", "precursor": "RuO₄ [ruthenium tetroxide]", "inhibitor": "iPrOH [isopropanol]", "co-reactant": "H₂ [hydrogen]", "series": ["Selective deposition: RuO₄ [ruthenium tetroxide], after each inhibitor, on two surfaces. The first is bare Cu(111), and the second is methylated amorphous SiO₂ (a model of SiOCH), with 2.8 Si–CH₃ and 1.4 OH per nm²"], "method": "Plane-wave PAW DFT, on periodic slabs. Learned potentials quenched any glass and proposed the poses and paths, and r²SCAN+rVV10 refined the lowest, so it gives the structures, bond lengths and charges. The other functionals' energies are single points on those structures, with hybrids only where the slab has a gap. A lower pose or path may exist, and only a few sorts of first reaction were searched. On a layer those were up to three sorts at what is left of the surface, and one attack on the inhibitor.", "known_errors": "Such calculations failed our test of whether they predict a measured selectivity. A kinetic rule, which we fixed beforehand, turned their energies into a call of growth on one surface, on the other, or with no selectivity. It was right for 22 of 50 published cases (44%), where always saying “no selectivity” is right for 25. Of the 25 selective cases it got 6 and had 3 backwards, and it called 9 of the other 25 selective. Where all the functionals agreed it was right for 19 of 38. On 24 further cases it got 11, as does that same guess. This tests the slabs, the energies and that rule together, and says nothing of any one energy's accuracy. The simpler comparisons of rates that are given here weren't tested themselves, and neither they nor the methods' agreement should be read as a forecast of whether or where a film grows. Each surface is one small, ideal patch, which is taken to stay as it is. A rate is that of the most reactive site that was found, however scarce, so a face with few such sites can seem as reactive as one with many. Steps, grain boundaries, dirt, later reactions, the precursor's decomposition in the gas and the growth of nuclei are left out, so a ratio of first steps' rates isn't a film's selectivity. This method's transition states missed our check against measurements: r²SCAN+rVV10 put 18 of 19, mostly of small molecules on silicon and metals, lower against the gas than experiments do, and was off by 0.38 eV on average (76% of their mean size, or 3.7 decades in a rate at 250 °C), and rev-vdW-DF2 by 0.30 eV (59%). A second check judged r²SCAN+rVV10's mean errors by pass marks that we fixed beforehand. Its measurements are mostly of small molecules, and its desorptions mostly of weakly bound ones, near 200 K. The 55 free-energy barriers to desorption from metals were 22% off, mostly too high, which passes, but is no better than guessing one value for all (rev-vdW-DF2 was 30% off, mostly too low, and misses). Without Au and Ag r²SCAN+rVV10's error is 32%, which would miss. The 31 on bare oxides and graphite were 18% off, which passes (rev-vdW-DF2 was 29% off, and misses). The 20 prefactors of desorption were 1.5 decades off, mostly too high, which only just passes, but is no better than guessing one value for all. The 16 free-energy barriers to a first reaction on metals were 26% off, mostly too low, which misses (rev-vdW-DF2 was 26% off, mostly too low, and misses). The 14 free-energy barriers to a layer's decomposition on metals were 51% off, mostly too high, which misses, and is no better than guessing one value for all (rev-vdW-DF2 was 50% off, and misses). The worst was four times too high, in a perfect layer that left its fragments no free site, and 3 more layers gave no value. The 10 chances that a precursor reacts at a collision were 4.2 decades off, too high in 8, which misses, and is no better than guessing one value for all (rev-vdW-DF2 was 4.0 decades off, too high in 8, and misses). About half of those references are our estimates from the dose that saturates a face, whereas the calculation is for its best site. The 12 chances that H₂ or CH₄ reacts at a collision with a metal were 1.6 decades off, too high in 12, which passes (rev-vdW-DF2 was 1.0 decades off, too high in 10, and passes). The 43 full layers' densities were 27% off, which misses. On metals the outcome was right for 42 of 43 molecules that react on heating, and 18 of 27 that leave whole, which misses. Another 5 of its slowest cases hadn't ended. No rate was checked for a precursor of Mo, Ru or Hf, on a native oxide, or for any precursor on a layer. The SiOCH slab may not be in its lowest form. ", "definitions": "Energies are electronic ones, in eV, with no zero-point term. A binding energy, a top and a reaction energy count from the surface and the molecule apart, and are negative where they lie lower. A reaction's top is its highest saddle, or what stands in for one, and its products may lie higher still. Its barrier is that top above the whole molecule's bound state, as it's given. No barrier was searched between that state and the gas or a path's start, so the desorption barrier is taken as the binding's size. A reaction's values are those of the site where its path was followed, and its product may lie lower at another. A table of the fastest reaction's rates takes each method's own fastest at each temperature. But on a layer each reaction's way in from the gas was followed too, and gives the top where it's the harder step. A layer's loss counts from the intact layer, with any co-reactant apart. It's that of one of the better-held molecules, so a weaker one may go sooner, and the last ones later. A method that has no value for it is given r²SCAN+rVV10's in the fates. Those and the uptakes are a freshly dosed layer's, before any co-reactant. A star marks what is bound to the surface, and ·H a molecule or ligand that has taken up a hydrogen.", "rates": {"about": "Rates are by transition-state theory, from each named method's energies on r²SCAN+rVV10's structures, with a value for each temperature. The spread is the range of the methods' logarithms. rev-vdW-DF2 and optB88-vdW are close kin, so their agreement shows little. Gases are ideal, with their translation, rigid rotation, symmetry number and spin. Calculated vibrations are r²SCAN+rVV10's harmonic ones, of the whole molecule and of the surface's light atoms that it engages. A small imaginary one counts as real, and any under 50 cm⁻¹ is raised to that. Vibrations from the clean face are r²SCAN+rVV10's harmonic ones for the same sort of state without the inhibitor, so they leave out any entropy that crowding takes. Estimated vibrations come from a rule of ours, which turns a gas's rigid motions into soft vibrations and is fitted to calculated ones, so their prefactors are only typical ones. On 919 calculated states, most of them outside that fit, it misses the free energy's thermal part by 12% on average (about 13-fold in a rate at 280 °C), and by far more with bulky ligands, so it's shifted to match a like calculated state where there is one. Every site is taken to cover 0.2 nm², to match the calculated one, to ignore its neighbours and to trap each molecule that strikes it while it's empty. Desorption follows from that by detailed balance. “At once” marks a constant over kT/h, about 10¹³ s⁻¹, where this theory fails and no spread is given. A reaction's rate is how fast an unreacted site is converted for good, if that were its only reaction. A product can fall back until its by-product leaves, or until a further step uses it up, which is assumed to take a second. Only the time that a site spends unreacted is counted, so a rate can exceed that step's. A layer's group that leaves as a molecule counts as lost only once it's in the gas. An H atom that splits off an arriving molecule on a metal is assumed not to return. The rate includes the wait for a molecule, so it can't exceed the collisions, and methods that all reach that limit may still differ on the barrier. Tunnelling, other conformers and a weakly bound molecule's free gliding are left out, so the spread isn't the whole error. These are single steps on an ideal face, and not rates of growth.", "celsius": [150, 250, 350], "pressures_Pa": {"precursor": 10, "inhibitor": 100, "co-reactant": 100}}, "surfaces": {"Cu(111)": {"is": "bare Cu(111)", "work_function_eV": {"r²SCAN+rVV10": 4.93}}, "SiOCH": {"is": "methylated amorphous SiO₂ (a model of SiOCH), with 2.8 Si–CH₃ and 1.4 OH per nm²", "note": "This is one patch of 1.5 nm² of one glass, whose sites differ from each other and from other patches'. It has strained small rings, and hollows about 5 Å deep. Its methyls are all on top, where a real low-k film also has them inside, and often pores.", "slab's_band_edges_from_the_vacuum_eV": {"r²SCAN+rVV10": {"highest_filled": -7.73, "lowest_empty": -1.43}, "HSE06-D3(BJ)": {"highest_filled": -8.57, "lowest_empty": -1.24}}}}, "precursor_on_the_clean_surfaces": {"Cu(111)": {"cell": "0.88 nm², 64 atoms before the gas, 4×4 k-points and 540 eV", "whole_molecule": {"held_by": "9 bonds between its O and the face's Cu and 1 bond between its Ru and the face's Cu", "shortest_distances_Å": {"its O to the face's Cu": 1.97, "its Ru to the face's Cu": 2.66}, "its_most_stretched_bond": "Ru–O, by 14%", "bader_charge_of_the_bound_molecule_e": -1.94, "binding_energy_eV": {"r²SCAN+rVV10": -3.62, "rev-vdW-DF2": -2.58, "optB88-vdW": -2.7, "spread": "1.04 eV (29%)"}, "vibrations": "calculated", "desorption": {"log10_prefactor_per_second_at_250_C": 16.9, "log10_rate_constant_per_second": {"r²SCAN+rVV10": [-25.5, -17.4, -11.9], "rev-vdW-DF2": [-13.1, -7.3, -3.5], "optB88-vdW": [-14.5, -8.4, -4.4], "spread": [12.4, 10.1, 8.4]}}}, "fastest_reaction_by_r²SCAN+rVV10_at_250_C": {"equation": "RuO₄ → RuO₃* + O*", "doubts": ["Some of these results are doubtful; see the notes after them."], "sort": "scission of its Ru–O bond", "lengths_at_its_top_Å": {"Ru–O, parting": 2.71}, "bader_charge_of_the_gas's_atoms_at_its_end_e": -2.28, "barrier_eV": {"r²SCAN+rVV10": 0.81, "rev-vdW-DF2": 0.79, "optB88-vdW": 0.8, "spread": "0.02 eV (2%)"}, "top_eV": {"r²SCAN+rVV10": -2.81, "rev-vdW-DF2": -1.79, "optB88-vdW": -1.9, "spread": "1.02 eV (36%)"}, "reaction_energy_eV": {"r²SCAN+rVV10": -3.31, "rev-vdW-DF2": -2.19, "optB88-vdW": -2.28, "spread": "1.12 eV (34%)"}, "vibrations": "calculated", "log10_prefactor_per_second_at_250_C": 13.0, "notes_on_the_results": {"doubts": ["By r²SCAN+rVV10 at 250 °C its product mostly falls back, so its rate rests on the assumed further step, and would be higher if that is quicker, as when its parts move apart on the metal or one of them desorbs.", "One of its bonds parts where no saddle was located, so its saddle is that of another stage.", "Its reaction energy is that of a lower form of the product, to which no way was calculated."]}}, "log10_rate_of_the_fastest_reaction_per_site_per_second": {"r²SCAN+rVV10": [-3.0, -2.3, -1.9], "rev-vdW-DF2": [-3.9, -3.1, -2.5], "optB88-vdW": [-4.2, -3.3, -2.7], "spread": [1.2, 1.0, 0.8]}}, "SiOCH": {"cell": "1.45 nm², 109 atoms before the gas, 1×1 k-points and 540 eV", "doubts": ["Some of these results are doubtful; see the notes after them."], "whole_molecule": {"held_by": "1 hydrogen bond between its O and the face's H", "shortest_distances_Å": {"its O to the face's H": 2.04}, "bader_charge_of_the_bound_molecule_e": -0.03, "binding_energy_eV": {"r²SCAN+rVV10": -0.6, "rev-vdW-DF2": -0.48, "optB88-vdW": -0.69, "HSE06-D3(BJ)": -0.7, "ωB97M-V": -0.58, "spread": "0.22 eV (37%)"}, "vibrations": "calculated", "desorption": {"log10_prefactor_per_second_at_250_C": 15.4, "log10_rate_constant_per_second": {"r²SCAN+rVV10": [9.5, 10.7, 11.4], "rev-vdW-DF2": [11.0, 11.9, 12.5], "optB88-vdW": [8.5, 9.8, 10.7], "HSE06-D3(BJ)": [8.4, 9.8, 10.6], "ωB97M-V": [9.8, 10.9, 11.6], "spread": [2.6, 2.1, 1.9]}}}, "fastest_reaction_by_r²SCAN+rVV10_at_250_C": {"equation": "C–H* + RuO₄ → C–(RuO₄·H)*", "doubts": ["Some of these results are doubtful; see the notes after them."], "sort": "addition of the face's C–H to two of its oxo ligands", "lengths_at_its_top_Å": {"C–H, parting": 1.49, "H–O, forming": 1.12, "O–C, forming": 2.27}, "bader_charge_of_the_gas's_atoms_at_its_end_e": -1.21, "barrier_eV": {"r²SCAN+rVV10": 1.39, "rev-vdW-DF2": 1.3, "optB88-vdW": 1.37, "HSE06-D3(BJ)": 1.3, "ωB97M-V": 1.37, "spread": "0.09 eV (6%)"}, "top_eV": {"r²SCAN+rVV10": 0.78, "rev-vdW-DF2": 0.83, "optB88-vdW": 0.68, "HSE06-D3(BJ)": 0.6, "ωB97M-V": 0.79, "spread": "0.23 eV (29%)"}, "reaction_energy_eV": {"r²SCAN+rVV10": -1.36, "rev-vdW-DF2": -1.07, "optB88-vdW": -1.23, "HSE06-D3(BJ)": -2.16, "ωB97M-V": -2.54, "spread": "1.47 eV (108%)"}, "vibrations": "calculated", "log10_prefactor_per_second_at_250_C": 11.5, "notes_on_the_results": {"doubts": ["Its reaction energy is that of a lower form of the product, to which no way was calculated."]}}, "log10_rate_of_the_fastest_reaction_per_site_per_second": {"r²SCAN+rVV10": [-8.9, -7.2, -6.0], "rev-vdW-DF2": [-9.5, -7.7, -6.4], "optB88-vdW": [-7.7, -6.3, -5.2], "HSE06-D3(BJ)": [-6.7, -5.4, -4.5], "ωB97M-V": [-9.0, -7.3, -6.1], "spread": [2.8, 2.3, 1.9]}, "other_reactions": [{"equation": "O–H* + RuO₄ → O–RuO₃(OH)*", "r²SCAN+rVV10": {"top_eV": 0.74, "reaction_energy_eV": 0.54}, "notes_on_the_results": {"doubts": ["At 250 °C its product mostly falls back."]}}], "notes_on_the_results": {"doubts": ["The search for poses also met a reacted state at about -1.7 eV in r²SCAN+rVV10, below the bound molecule and every product on the surface that is given. No path to it is given, so the molecule may be held more firmly than these values and rates suggest."]}}}, "inhibitor_on_the_clean_surfaces": {"Cu(111)": {"cell": "0.88 nm², 64 atoms before the gas, 4×4 k-points and 540 eV", "whole_molecule": {"held_by": "1 bond between its O and the face's Cu", "shortest_distances_Å": {"its O to the face's Cu": 2.18}, "bader_charge_of_the_bound_molecule_e": 0.0, "binding_energy_eV": {"r²SCAN+rVV10": -0.71, "rev-vdW-DF2": -0.52, "optB88-vdW": -0.6, "spread": "0.19 eV (27%)"}, "vibrations": "calculated", "desorption": {"log10_prefactor_per_second_at_250_C": 16.2, "log10_rate_constant_per_second": {"r²SCAN+rVV10": [8.8, 10.2, 11.2], "rev-vdW-DF2": [11.1, 12.1, 12.7], "optB88-vdW": [10.1, 11.3, 12.1], "spread": [2.3, 1.9, 1.5]}}}, "fastest_reaction_by_r²SCAN+rVV10_at_250_C": {"equation": "iPrOH → OiPr* + H*, by O–H scission", "doubts": ["Some of these results are doubtful; see the notes after them."], "sort": "scission of its O–H bond", "lengths_at_its_top_Å": {"O–H, parting": 1.37}, "bader_charge_of_the_gas's_atoms_at_its_end_e": -0.89, "barrier_eV": {"r²SCAN+rVV10": 1.05, "rev-vdW-DF2": 1.11, "optB88-vdW": 1.15, "spread": "0.10 eV (10%)"}, "top_eV": {"r²SCAN+rVV10": 0.34, "rev-vdW-DF2": 0.59, "optB88-vdW": 0.55, "spread": "0.25 eV (74%)"}, "vibrations": "calculated", "log10_prefactor_per_second_at_250_C": 12.8, "notes_on_the_results": {"doubts": ["By r²SCAN+rVV10 at 250 °C its H could return within a second, so its rate holds only if that H is carried off.", "Its reaction energy is that of a lower form of the product, to which no way was calculated."]}}, "log10_rate_of_the_fastest_reaction_per_site_per_second": {"r²SCAN+rVV10": [-0.8, -0.4, 0.0], "rev-vdW-DF2": [-3.8, -2.7, -2.0], "optB88-vdW": [-3.3, -2.3, -1.6], "spread": [3.0, 2.3, 2.0]}, "other_reactions": [{"equation": "iPrOH → C₃H₇O* + H*, by C–H scission", "doubts": ["Some of these results are doubtful; see the notes after them."], "r²SCAN+rVV10": {"top_eV": 0.62}, "notes_on_the_results": {"doubts": ["Its reaction energy is that of a lower form of the product, to which no way was calculated."]}}]}, "SiOCH": {"cell": "1.45 nm², 109 atoms before the gas, 1×1 k-points and 540 eV", "whole_molecule": {"held_by": "1 hydrogen bond between its O and the face's H and 1 hydrogen bond between its H and the face's O", "shortest_distances_Å": {"its O to the face's H": 1.7, "its H to the face's O": 2.22}, "bader_charge_of_the_bound_molecule_e": 0.03, "binding_energy_eV": {"r²SCAN+rVV10": -0.84, "rev-vdW-DF2": -0.79, "optB88-vdW": -0.96, "HSE06-D3(BJ)": -0.85, "ωB97M-V": -0.86, "spread": "0.17 eV (20%)"}, "vibrations": "calculated", "desorption": {"log10_prefactor_per_second_at_250_C": 17.0, "log10_rate_constant_per_second": {"r²SCAN+rVV10": [8.3, 10.0, 11.1], "rev-vdW-DF2": [8.9, 10.5, 11.5], "optB88-vdW": [6.9, 8.8, 10.1], "HSE06-D3(BJ)": [8.2, 9.9, 11.0], "ωB97M-V": [8.1, 9.9, 11.0], "spread": [2.0, 1.7, 1.4]}}}, "fastest_reaction_by_r²SCAN+rVV10_at_250_C": {"equation": "OH* + iPrOH → OiPr* + H₂O", "sort": "condensation of its O–H with the face's O–H group", "lengths_at_its_top_Å": {"O–H, parting": 1.13, "Si–O, parting": 1.87, "H–O, forming": 1.31, "Si–O, forming": 1.79}, "barrier_eV": {"r²SCAN+rVV10": 1.34, "rev-vdW-DF2": 1.33, "optB88-vdW": 1.35, "HSE06-D3(BJ)": 1.42, "ωB97M-V": 1.4, "spread": "0.09 eV (7%)"}, "top_eV": {"r²SCAN+rVV10": 0.49, "rev-vdW-DF2": 0.54, "optB88-vdW": 0.39, "HSE06-D3(BJ)": 0.58, "ωB97M-V": 0.55, "spread": "0.19 eV (39%)"}, "reaction_energy_with_the_by_product_in_the_gas_eV": {"r²SCAN+rVV10": -0.27, "rev-vdW-DF2": -0.27, "optB88-vdW": -0.39, "HSE06-D3(BJ)": -0.32, "ωB97M-V": -0.33, "spread": "0.12 eV (44%)"}, "desorption_barrier_of_the_by_product_eV": {"r²SCAN+rVV10": 0.29, "rev-vdW-DF2": 0.24, "optB88-vdW": 0.3, "HSE06-D3(BJ)": 0.25, "ωB97M-V": 0.27, "spread": "0.06 eV (21%)"}, "vibrations": "calculated", "log10_prefactor_per_second_at_250_C": 11.5}, "log10_rate_of_the_fastest_reaction_per_site_per_second": {"r²SCAN+rVV10": [-6.2, -5.1, -4.3], "rev-vdW-DF2": [-6.8, -5.5, -4.7], "optB88-vdW": [-5.1, -4.1, -3.5], "HSE06-D3(BJ)": [-7.2, -5.9, -5.0], "ωB97M-V": [-6.9, -5.6, -4.7], "spread": [2.1, 1.8, 1.5]}, "other_reactions": [{"equation": "iPrOH → OiPr* + H*, by O–H scission, opening one of the face's Si–O bonds", "r²SCAN+rVV10": {"top_eV": 0.63}, "notes_on_the_results": {"doubts": ["At 250 °C its product mostly falls back."]}}]}}, "inhibitor_layers": {"Cu(111)": {"form": "a layer of C₃H₇O from iPrOH, held by O–Cu bonds (iPrOH → C₃H₇O* + ½ H₂)", "molecules_in_the_cell": 5, "molecules_per_nm2": 3.4, "height_Å": 4.3, "bonds_to_the_face": {"O–Cu": {"for_each_molecule": 3.0, "mean_Å": 2.02}}, "share_of_the_face_hidden_from_above": 0.8, "widest_opening_from_above_Å": 2.2, "widest_opening_with_one_missing_Å": 3.7, "energy_of_adding_the_first_eV": {"r²SCAN+rVV10": -0.74, "rev-vdW-DF2": -0.42, "optB88-vdW": -0.52, "spread": "0.32 eV (43%)"}, "loss_by_heat": {"equation": "C₃H₇O* → C₃H₆O + H*", "top_eV": {"r²SCAN+rVV10": 1.18, "rev-vdW-DF2": 1.12, "optB88-vdW": 1.17, "spread": "0.06 eV (5%)"}, "reaction_energy_with_the_by_product_in_the_gas_eV": {"r²SCAN+rVV10": 1.11, "rev-vdW-DF2": 0.87, "optB88-vdW": 1.04, "spread": "0.24 eV (22%)"}, "vibrations": "calculated", "log10_rate_per_molecule_per_second": {"r²SCAN+rVV10": [1.7, 4.0, 5.6], "rev-vdW-DF2": [2.4, 4.5, 6.0], "optB88-vdW": [1.7, 4.0, 5.6], "spread": [0.7, 0.5, 0.4]}}, "loss_by_H₂": {"equation": "C₃H₇O* + H₂ → iPrOH + H*", "top_eV": {"r²SCAN+rVV10": 0.46, "rev-vdW-DF2": 0.48, "optB88-vdW": 0.54, "spread": "0.08 eV (17%)"}, "reaction_energy_with_the_by_product_in_the_gas_eV": {"r²SCAN+rVV10": 0.31, "rev-vdW-DF2": 0.18, "optB88-vdW": 0.39, "spread": "0.21 eV (68%)"}, "vibrations": "calculated", "log10_rate_per_molecule_per_second": {"r²SCAN+rVV10": [-1.9, -0.8, -0.1], "rev-vdW-DF2": [-2.2, -1.0, -0.3], "optB88-vdW": [-2.8, -1.5, -0.7], "spread": [0.9, 0.7, 0.6]}}}, "SiOCH": {"form": "a layer of C₃H₇O from iPrOH, held by O–Si bonds, in place of some of the face's OH (iPrOH + OH* → C₃H₇O* + H₂O)", "doubts": ["Some of these results are doubtful; see the notes after them."], "molecules_in_the_cell": 1, "molecules_per_nm2": 0.7, "height_Å": 2.1, "bonds_to_the_face": {"O–Si": {"for_each_molecule": 1.0, "mean_Å": 1.61}}, "share_of_the_face_hidden_from_above": 0.17, "widest_opening_from_above_Å": 10.9, "face's_protons_left_in_the_cell": {"O–H": 1}, "energy_of_adding_the_first_eV": {"r²SCAN+rVV10": -0.27, "rev-vdW-DF2": -0.27, "optB88-vdW": -0.39, "HSE06-D3(BJ)": -0.32, "ωB97M-V": -0.33, "spread": "0.12 eV (44%)"}, "notes_on_the_results": {"doubts": ["By r²SCAN+rVV10 this form wouldn't be taken up in 100 s at 100 Pa and then stay for a second, between 100 and 300 °C, so the layer may not form.", "The layer that we call full hides 17% of the face, not counting the face's own groups, and has an opening 10.9 Å wide. Molecules in another form might fill that."]}}}, "precursor_on_a_full_layer": {"Cu(111)": {"note": "These take the layer as given, though r²SCAN+rVV10 doesn't show it to stay at 150 or 250 or 350 °C.", "cell": "1.48 nm², with 163 atoms in the slab and its layer, 2×2 k-points and a cutoff of 540 eV", "doubts": ["Some of these results are doubtful; see the notes after them."], "not_searched": ["No further reaction was searched, since in the learned potential the precursor reacts freely with the face itself."], "whole_molecule": {"held_by": "bonding of its O to the face's Cu and bonding of its Ru to the face's Cu", "shortest_distances_Å": {"its O to the face's Cu": 1.95}, "height_of_its_Ru_above_the_undisturbed_layer's_highest_heavy_atom_Å": -0.8, "bader_charge_of_the_bound_molecule_e": -2.08, "binding_energy_eV": {"r²SCAN+rVV10": -3.6, "rev-vdW-DF2": -2.59, "optB88-vdW": -2.79, "spread": "1.01 eV (28%)"}, "vibrations": "estimated", "desorption": {"log10_prefactor_per_second_at_250_C": 17.0, "log10_rate_constant_per_second": {"r²SCAN+rVV10": [-25.8, -17.6, -12.0], "rev-vdW-DF2": [-13.7, -7.8, -3.8], "optB88-vdW": [-16.0, -9.7, -5.4], "spread": [12.1, 9.8, 8.2]}}}, "fastest_reaction_by_r²SCAN+rVV10_at_250_C": {"equation": "RuO₄ → RuO₃* + O*", "doubts": ["Some of these results are doubtful; see the notes after them."], "sort": "scission of its Ru–O bond", "lengths_at_its_top_Å": {"Ru–O, parting": 2.47}, "barrier_eV": {"r²SCAN+rVV10": 0.79, "rev-vdW-DF2": 0.88, "optB88-vdW": 0.88, "spread": "0.09 eV (11%)"}, "top_eV": {"r²SCAN+rVV10": -2.81, "rev-vdW-DF2": -1.7, "optB88-vdW": -1.91, "spread": "1.11 eV (40%)"}, "reaction_energy_eV": {"r²SCAN+rVV10": -3.43, "rev-vdW-DF2": -2.34, "optB88-vdW": -2.53, "spread": "1.09 eV (32%)"}, "vibrations": "from the clean face and estimated", "log10_prefactor_per_second_at_250_C": 13.2, "notes_on_the_results": {"doubts": ["By r²SCAN+rVV10 at 250 °C its product mostly falls back, so its rate rests on the assumed further step, and would be higher if that is quicker.", "The search moved inhibitors by up to 2.6 Å across the face, and the energies include that. No barrier to those moves was calculated, so the layer may block more than this shows."]}}, "log10_rate_of_the_fastest_reaction_per_site_per_second": {"r²SCAN+rVV10": [-1.9, -1.4, -1.1], "rev-vdW-DF2": [-2.8, -2.1, -1.7], "optB88-vdW": [-2.8, -2.2, -1.7], "spread": [0.9, 0.8, 0.6]}, "notes_on_the_results": {"doubts": ["The search moved inhibitors by up to 2.6 Å across the face, and the energies include that. No barrier to those moves was calculated, so the layer may block more than this shows."]}}, "SiOCH": "It wasn't calculated, since this layer isn't shown to stay at any of these temperatures, by any of the methods."}, "precursor_on_a_layer_with_one_molecule_missing": {"Cu(111)": {"note": "These take the layer as given, though r²SCAN+rVV10 doesn't show it to stay at 150 or 250 or 350 °C.", "cell": "1.48 nm², with 152 atoms in the slab and its layer, 2×2 k-points and a cutoff of 540 eV", "doubts": ["Some of these results are doubtful; see the notes after them."], "not_searched": ["No further reaction was searched, since in the learned potential the precursor reacts freely with the face itself."], "whole_molecule": {"held_by": "bonding of its O to the face's Cu and bonding of its Ru to the face's Cu", "shortest_distances_Å": {"its O to the face's Cu": 1.95}, "height_of_its_Ru_above_the_undisturbed_layer's_highest_heavy_atom_Å": -0.8, "bader_charge_of_the_bound_molecule_e": -2.07, "binding_energy_eV": {"r²SCAN+rVV10": -3.75, "rev-vdW-DF2": -2.69, "optB88-vdW": -2.86, "spread": "1.06 eV (28%)"}, "vibrations": "estimated", "desorption": {"log10_prefactor_per_second_at_250_C": 17.0, "log10_rate_constant_per_second": {"r²SCAN+rVV10": [-27.5, -19.0, -13.2], "rev-vdW-DF2": [-14.9, -8.8, -4.6], "optB88-vdW": [-17.0, -10.4, -6.1], "spread": [12.6, 10.2, 8.6]}}}, "fastest_reaction_by_r²SCAN+rVV10_at_250_C": {"equation": "RuO₄ → RuO₃* + O*", "doubts": ["Some of these results are doubtful; see the notes after them."], "sort": "scission of its Ru–O bond", "lengths_at_its_top_Å": {"Ru–O, parting": 2.53}, "barrier_eV": {"r²SCAN+rVV10": 0.67, "rev-vdW-DF2": 0.63, "optB88-vdW": 0.65, "spread": "0.04 eV (6%)"}, "top_eV": {"r²SCAN+rVV10": -3.08, "rev-vdW-DF2": -2.06, "optB88-vdW": -2.22, "spread": "1.02 eV (33%)"}, "reaction_energy_eV": {"r²SCAN+rVV10": -3.38, "rev-vdW-DF2": -2.37, "optB88-vdW": -2.55, "spread": "1.01 eV (30%)"}, "vibrations": "from the clean face and estimated", "log10_prefactor_per_second_at_250_C": 13.2, "notes_on_the_results": {"doubts": ["By r²SCAN+rVV10 at 250 °C its product mostly falls back, so its rate rests on the assumed further step, and would be higher if that is quicker, as when its parts move apart on the metal or one of them desorbs."]}}, "log10_rate_of_the_fastest_reaction_per_site_per_second": {"r²SCAN+rVV10": [-4.2, -3.2, -2.6], "rev-vdW-DF2": [-3.6, -2.8, -2.2], "optB88-vdW": [-3.6, -2.8, -2.2], "spread": [0.6, 0.4, 0.4]}, "notes_on_the_results": {"doubts": ["The search moved inhibitors by up to 1.6 Å across the face, and the energies include that. No barrier to those moves was calculated, so the layer may block more than this shows."]}}, "SiOCH": "It wasn't calculated, since this layer isn't shown to stay at any of these temperatures, by any of the methods."}, "comparison": {"about": "These are calculated steps on ideal slabs, and no forecast of whether or where a film grows, even where the methods agree. A rule that we built on such steps called 22 of 50 published cases of selective deposition rightly (44%), where always saying “no selectivity” gets 25. What follows comes from the same states as the rates above. The precursor's uptake is how often an empty site gains it for at least a second. Where the bound molecule stays that long, every collision is assumed to count, less any that a calculated saddle before that state turns back. Otherwise it's the collisions times the chance of its likeliest reaction that leaves its central atom there. It has a range where a product can fall back or carry that atom off, or where the whole molecule, if it ignored its neighbours, would fill most sites but leaves within a second, as the further step that uses that state up takes a second or no time. Where r²SCAN+rVV10 has a by-product leave within that second, its calculated exit is the further step, and gives no range. By our own criterion the inhibitor stays where a lone molecule takes the layer's form within 100 s at 100 Pa, and then can't return to the gas within a second. A form that loses an H to a metal, or an acidic one to a bare metallic nitride's N or a metal's adsorbed O (whose hop to the metal is assumed), stays instead unless it's over 0.2 eV uphill in free energy, with that H adsorbed or gone as H₂ at 0.1 Pa, and always where we lack the H's energy. The layer is then taken to be complete, unless heat removes one of its molecules, or takes one over the top of a scission on a metal (other than a β hydrogen's), within a second, which may only thin it, and the precursor then has no rate. Nor has it where a form that wouldn't last crosses such a top, or loses one of two fragments other than H, sooner than it returns to the gas. Otherwise, where no form stays the surface is taken to be clean, though a few molecules may still break there, and where only another form does, whose layer wasn't calculated, the precursor has no rate. A layer is full by our own cut-off on what a further molecule gains, and a missing molecule's site is as it was before the inhibitor came. Further bonds, cross-links and reactions of a molecule's leftover ligands are left out, and only a few sorts of loss were searched. A form that has given off a by-product is assumed not to return, though on a hydroxylated oxide it might, by taking a neighbouring OH's proton.", "the_inhibitor's_fate": {"Cu(111)": {"r²SCAN+rVV10": ["thins or decomposes", "thins or decomposes", "thins or decomposes"], "rev-vdW-DF2": ["reacts too slowly to stay", "reacts too slowly to stay", "doesn't stay"], "optB88-vdW": ["reacts too slowly to stay", "reacts too slowly to stay", "thins or decomposes"]}, "SiOCH": {"r²SCAN+rVV10": ["reacts too slowly to stay", "reacts too slowly to stay", "reacts too slowly to stay"], "rev-vdW-DF2": ["reacts too slowly to stay", "reacts too slowly to stay", "reacts too slowly to stay"], "optB88-vdW": ["reacts too slowly to stay", "reacts too slowly to stay", "reacts too slowly to stay"], "HSE06-D3(BJ)": ["reacts too slowly to stay", "reacts too slowly to stay", "reacts too slowly to stay"], "ωB97M-V": ["reacts too slowly to stay", "reacts too slowly to stay", "reacts too slowly to stay"]}}, "log10_of_the_precursor's_uptake_on_Cu(111)_over_that_on_SiOCH": {"without the inhibitor": {"r²SCAN+rVV10": [13.2, 11.5, 10.2], "rev-vdW-DF2": [13.8, 11.9, 10.6], "optB88-vdW": [12.0, 10.5, 9.5], "spread": [1.8, 1.4, 1.1]}}, "at_250_C": {"the inhibitor": "By r²SCAN+rVV10, on Cu(111) the inhibitor thins or decomposes, and on SiOCH it reacts too slowly to stay. On Cu(111) the layer's form lasts only if the H that it loses is carried off. On Cu(111) heat removes a better-held molecule of the layer in about 10^-4 s (C₃H₇O* → C₃H₆O + H*, +1.1 eV). What that leaves can differ from the calculated gap. On Cu(111) H₂ removes a better-held molecule of the layer in about 10^1 s (C₃H₇O* + H₂ → iPrOH + H*, +0.3 eV). What that leaves can differ from the calculated gap. By rev-vdW-DF2 and optB88-vdW, on Cu(111) it reacts too slowly to stay.", "without the inhibitor": "By r²SCAN+rVV10, on Cu(111) the precursor binds by 3.6 eV and stays, and is assumed to be taken up at every collision, which is an upper limit, as any barrier on its way in is left out. On SiOCH the precursor is taken up by reacting (C–H* + RuO₄ → C–(RuO₄·H)*), at about 10^-7 s⁻¹. On SiOCH a reaction whose path wasn't found could be faster. Its calculated uptake is at least tenfold faster on Cu(111) by all 3 methods."}}, "run_times": {"about": "Measured hours of all the calculations that this pair draws on, most of which other records share. A card is a GPU.", "programs": ["dft", "dft", "PET-MAD-S 1.6.0", "simple-dftd3 1.7"], "r²SCAN+rVV10": {"core_hours": 2114.55}, "rev-vdW-DF2": {"core_hours": 162.15}, "optB88-vdW": {"core_hours": 195.09}, "HSE06-D3(BJ)": {"core_hours": 3.91, "card_hours": 0.09}, "ωB97M-V": {"core_hours": 9.38, "card_hours": 0.18}, "searches, and other runs": {"core_hours": 460.94, "card_hours": 0.19}}}